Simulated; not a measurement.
{"material": "Pnma ZrPtGe(001) on Pm-3n V₃Si(111)", "family": "joints between two conductors", "design": {"substrate": "V3Si", "film": "ZrPtGe", "fit": 1}, "method": "One abrupt interface between two stoichiometric slabs in vacuum, at 0 K, with the film strained to the substrate. Indices are on the axes of each space group's standard setting. Each crystal was relaxed beforehand in r²SCAN+rVV10 in VASP. The learned potential PET-MAD ranked its faces and endings, and with D3 chose the arrangement, and but for magnetic metals and some other magnets set the film's thinning and inner displacements and each slab's far face, which DFT holds as they are. r²SCAN+rVV10 in our DFT code (PAW, 480 eV, dipole correction) relaxed up to 6 Å on each side of the interface, and the same atoms of each slab alone, for up to three pairs of endings. The values are those of the pair with the highest work of separation less the cost of its two cuts, which is the potential's less what the bare slabs gain in DFT.", "check_against_measurements": {"summary": "The works were compared with published values for 30 pairs. The 6 pairs of solid elements, whose values rest on estimated surface energies, were 0.27 J/m² off (root mean square), but the 24 of a metal on a carbide, nitride or boride, mostly measured as liquid drops and then raised by 28% (the median by which the solid metals' calculated surface energies exceed their liquids' measured surface tensions), were 1.3 J/m² too high on average, and their differences hardly beat predicting none (1.15 against 1.26 J/m²). The work functions of 41 faces, nearly all of elements, were 0.31 eV off, and 0.11 eV too low on average. Works between other compounds, and the distance, are unchecked. About a fifth of the library was added after this comparison: most of its magnets, ordered alloys and semimetals, every crystal of over 24 atoms, and those with Pr, Nd or a noble gas.", "properties": {"work of separation": {"bar": "missed, with an error in a change of 1.18 J/m², against a bar of 0.45 and 1.44 for predicting no change", "least_change_taken_as_resolved": "1.45 J/m²"}, "contact potential": {"bar": "missed, with an error in a change of 0.41 eV, against a bar of 0.30 and 0.82 for predicting no change", "least_change_taken_as_resolved": "0.45 eV"}}}, "warnings": ["V₃Si is taken to have no magnetic order, and so has no spin here, whether or not r²SCAN would give it a moment.", "Nothing tests how far the two crystals would react in time, or whether this interface could be grown. Other faces, endings or oxygen contents can give very different values."], "substrate": {"formula": "V3Si", "space_group": "Pm-3n", "lattice_lengths_A": [4.673, 4.673, 4.673], "face": "(111)", "cells_in_the_ending": 1, "outer_planes_before_relaxing": "V₃, Si at 0.7 Å, V₃ at 1.3 Å, Si at 2.0 Å", "on_the_relaxed_bare_face": "each element's outermost atom lies at a depth of 0.0 Å for V and 0.6 Å for Si", "bare_work_function_eV": 3.91}, "film": {"formula": "ZrPtGe", "space_group": "Pnma", "lattice_lengths_A": [6.677, 3.977, 7.685], "face": "(001)", "cells_in_the_ending": 1, "outer_planes_before_relaxing": "Pt, Ge at 0.4 Å, Zr at 0.9 Å, Zr at 1.9 Å", "on_the_relaxed_bare_face": "each element's outermost atom lies at a depth of 0.0 Å for Ge, 0.0 Å for Pt and 0.7 Å for Zr", "note": "The lattice lengths are the unstrained crystal's, and the bare levels the strained film's.", "bare_work_function_eV": 4.5}, "fit": "3 cells of ZrPtGe(001) on 2 of V₃Si(111), with [100] along [10-1], in 75.7 Å² and 126 atoms; the film is strained by −1.0% and −4.1% in the plane and +2.5% along its normal", "values": {"work_of_separation_J_per_m2": 4.38, "shortest_distance_across_A": 2.47, "contact_potential_eV": 0.58}, "standard_errors": {}, "definitions": {"work_of_separation_J_per_m2": "The energy to part the interface into two relaxed slabs, with the film still strained.", "shortest_distance_across_A": "The shortest distance between an atom of the substrate and one of the film.", "contact_potential_eV": "The film's work function less the substrate's, on the bare faces that join."}, "search": ["the learned potential PET-MAD, with D3's dispersion, relaxed 120 placings of 6 pairs of endings, and has a work of separation of 4.88 J/m² for this one", "V₃Si ends, before relaxing and in one cell of its face, in V₃, Si at 0.7 Å, V₃ at 1.3 Å, Si at 2.0 Å", "ZrPtGe ends, before relaxing and in one cell of its face, in Pt, Ge at 0.4 Å, Zr at 0.9 Å, Zr at 1.9 Å"], "other_endings": ["in the same DFT with ZrPtGe ending in Pt, Pt at 1.0 Å, Ge at 1.4 Å, Zr at 1.9 Å, which ranks 0.45 J/m² behind: contact potential +0.81 eV and work of separation 4.05 J/m², with a bare work function of 4.72 eV for ZrPtGe and Pt–V nearest across (its joined cell's furthest atom, of Pt, moved 0.90 Å)", "in the same DFT with V₃Si ending in Si, V₃ at 0.7 Å, Si at 1.3 Å, V₃ at 2.0 Å, which ranks 0.50 J/m² behind: contact potential +0.41 eV and work of separation 3.87 J/m², with a bare work function of 4.09 eV for V₃Si and Ge–Si nearest across (its joined cell's furthest atom, of Ge, moved 0.48 Å)"], "bonding": "shortest distance across 2.47 Å (Pt–V, the film's atom first); contacts within 1.17 times their covalent radii and 0.7 Å of both atoms' shortest: Pt–V 15.9 per nm² at 2.47–2.96 Å, Ge–V 15.9 per nm² at 2.50–3.00 Å, Ge–Si 1.3 per nm² at 2.64 Å, Zr–V 6.6 per nm² at 2.79–3.57 Å, Pt–Si 1.3 per nm² at 2.87 Å, Zr–Si 1.3 per nm² at 3.00 Å", "structure": {"cell_A": [[6.609, 0.0, 0.0], [0.0, 11.448, 0.0], [0.0, 0.0, 36.0]], "symbols": "Si V V V Si V V V Si V V V Si V V V Si V V V Si V V V Si V V V Si V V V Si V V V Si V V V Si V V V Si V V V Si V V V Si V V V Si V V V Si V V V Si V V V Si V V V Pt Ge Zr Zr Ge Pt Pt Ge Zr Zr Ge Pt Pt Ge Zr Zr Ge Pt Pt Ge Zr Zr Ge Pt Pt Ge Zr Zr Ge Pt Pt Ge Zr Zr Ge Pt Pt Ge Zr Zr Ge Pt Pt Ge Zr Zr Ge Pt Pt Ge Zr Zr Ge Pt", "substrate_atoms": 72, "positions_from_the_learned_potential_A": [[6.6, 11.45, 6.5], [4.23, 3.27, 7.07], [1.66, 2.03, 7.07], [4.01, 0.43, 7.08], [6.61, 3.82, 7.83], [2.53, 4.22, 8.31], [1.68, 0.08, 8.31], [5.69, 1.42, 8.31], [3.3, 1.91, 9.04], [0.85, 5.28, 9.69], [4.92, 3.82, 9.7], [0.84, 2.35, 9.69], [6.61, 0.0, 10.34], [2.47, 0.47, 11.03], [4.96, 1.9, 11.03], [2.48, 3.35, 11.03], [0.0, 3.82, 11.68], [0.83, 1.43, 12.36], [4.96, -0.0, 12.36], [4.13, 4.29, 12.36], [3.29, 1.92, 13.06], [5.79, 2.4, 13.72], [1.63, 3.81, 13.72], [5.78, 5.23, 13.69], [6.6, 0.04, 14.39], [4.11, 3.37, 15.07], [1.63, 1.9, 15.1], [4.14, 0.47, 15.05], [0.02, 3.81, 15.76], [2.41, 4.38, 16.44], [1.61, 11.35, 16.45], [5.78, 1.48, 16.49], [3.27, 1.92, 17.02], [0.5, 5.48, 17.8], [4.89, 3.76, 17.59], [0.87, 2.37, 17.79], [3.3, 5.72, 6.5], [0.93, 8.99, 7.07], [4.96, 7.75, 7.07], [0.71, 6.15, 7.08], [3.3, 9.54, 7.83], [5.84, 9.95, 8.31], [4.99, 5.81, 8.31], [2.39, 7.14, 8.31], [6.61, 7.63, 9.04], [4.15, 11.0, 9.69], [1.61, 9.55, 9.7], [4.14, 8.07, 9.69], [3.3, 5.72, 10.34], [5.78, 6.19, 11.03], [1.66, 7.63, 11.03], [5.78, 9.07, 11.03], [3.3, 9.54, 11.68], [4.13, 7.15, 12.36], [1.65, 5.72, 12.36], [0.83, 10.02, 12.36], [0.01, 7.63, 13.03], [2.5, 8.08, 13.68], [4.98, 9.56, 13.68], [2.46, 10.98, 13.7], [3.3, 5.7, 14.36], [0.87, 9.14, 14.97], [4.92, 7.6, 14.97], [0.88, 6.16, 15.01], [3.3, 9.52, 15.66], [5.77, 10.04, 16.37], [4.96, 5.66, 16.33], [2.58, 7.16, 16.37], [0.07, 7.68, 16.71], [4.06, 10.98, 17.52], [1.76, 9.37, 17.72], [4.38, 8.17, 17.55], [5.6, 0.04, 29.49], [3.04, 0.04, 29.5], [1.18, 1.95, 28.83], [4.39, 1.95, 27.83], [6.42, 0.04, 27.19], [2.36, 0.04, 26.88], [0.44, 1.95, 25.76], [2.98, 1.94, 25.36], [4.87, 0.04, 24.91], [1.58, 0.03, 23.77], [6.27, 1.93, 23.36], [3.72, 1.95, 22.95], [5.69, 0.06, 21.76], [3.14, 0.05, 21.46], [1.16, 1.91, 21.0], [4.53, 1.85, 19.69], [6.42, 11.43, 18.53], [2.24, 0.2, 19.1], [5.6, 3.85, 29.49], [3.04, 3.85, 29.5], [1.18, 5.76, 28.83], [4.39, 5.76, 27.83], [6.42, 3.85, 27.19], [2.36, 3.85, 26.88], [0.44, 5.76, 25.76], [2.98, 5.76, 25.36], [4.87, 3.85, 24.91], [1.58, 3.85, 23.79], [6.27, 5.77, 23.36], [3.72, 5.76, 22.93], [5.64, 3.85, 21.9], [3.13, 3.83, 21.42], [1.18, 5.74, 21.02], [4.58, 5.78, 19.79], [6.48, 3.81, 19.54], [2.54, 4.04, 19.0], [5.6, 7.67, 29.49], [3.04, 7.67, 29.5], [1.18, 9.58, 28.83], [4.39, 9.58, 27.83], [6.42, 7.67, 27.19], [2.36, 7.67, 26.88], [0.44, 9.58, 25.76], [2.98, 9.58, 25.36], [4.87, 7.67, 24.91], [1.57, 7.67, 23.78], [6.28, 9.59, 23.3], [3.73, 9.57, 22.94], [5.67, 7.67, 21.82], [3.11, 7.67, 21.43], [1.2, 9.63, 20.88], [4.58, 9.62, 19.9], [6.47, 7.72, 19.28], [2.4, 7.26, 19.03]], "relaxed_positions_A": [[6.6, 11.45, 6.5], [4.23, 3.27, 7.07], [1.66, 2.03, 7.07], [4.01, 0.43, 7.08], [6.61, 3.82, 7.83], [2.53, 4.22, 8.31], [1.68, 0.08, 8.31], [5.69, 1.42, 8.31], [3.3, 1.91, 9.04], [0.85, 5.28, 9.69], [4.92, 3.82, 9.7], [0.84, 2.35, 9.69], [6.61, 0.0, 10.34], [2.47, 0.47, 11.03], [4.96, 1.9, 11.03], [2.48, 3.35, 11.03], [0.0, 3.82, 11.68], [0.83, 1.43, 12.36], [4.96, 0.0, 12.36], [4.13, 4.29, 12.36], [3.29, 1.92, 13.07], [5.78, 2.37, 13.72], [1.65, 3.82, 13.74], [5.76, 5.24, 13.7], [6.6, 0.03, 14.38], [4.12, 3.37, 15.08], [1.61, 1.9, 15.11], [4.12, 0.46, 15.07], [0.02, 3.82, 15.75], [2.4, 4.38, 16.45], [1.63, 11.36, 16.46], [5.76, 1.49, 16.5], [3.26, 1.92, 17.03], [0.47, 5.45, 17.8], [4.9, 3.79, 17.61], [0.85, 2.4, 17.79], [3.3, 5.72, 6.5], [0.93, 8.99, 7.07], [4.96, 7.75, 7.07], [0.71, 6.15, 7.08], [3.3, 9.54, 7.83], [5.84, 9.95, 8.31], [4.99, 5.81, 8.31], [2.39, 7.14, 8.31], [6.61, 7.63, 9.04], [4.15, 11.0, 9.69], [1.61, 9.55, 9.7], [4.14, 8.07, 9.69], [3.3, 5.72, 10.34], [5.78, 6.19, 11.03], [1.66, 7.63, 11.03], [5.78, 9.07, 11.03], [3.3, 9.54, 11.68], [4.13, 7.15, 12.36], [1.65, 5.72, 12.36], [0.83, 10.02, 12.36], [0.01, 7.62, 13.04], [2.49, 8.07, 13.71], [5.0, 9.56, 13.7], [2.45, 10.99, 13.72], [3.29, 5.69, 14.34], [0.84, 9.13, 14.99], [4.9, 7.59, 14.98], [0.87, 6.15, 15.03], [3.29, 9.52, 15.67], [5.77, 10.02, 16.4], [4.94, 5.65, 16.34], [2.55, 7.18, 16.34], [0.04, 7.66, 16.73], [4.07, 10.95, 17.55], [1.77, 9.37, 17.76], [4.37, 8.2, 17.6], [5.6, 0.05, 29.57], [3.05, 0.05, 29.58], [1.18, 1.96, 28.92], [4.4, 1.96, 27.91], [6.42, 0.05, 27.28], [2.36, 0.05, 26.96], [0.44, 1.96, 25.85], [2.98, 1.96, 25.44], [4.88, 0.05, 24.99], [1.59, 0.05, 23.84], [6.28, 1.95, 23.45], [3.71, 1.95, 23.02], [5.68, 0.08, 21.86], [3.14, 0.08, 21.51], [1.15, 1.9, 21.06], [4.55, 1.85, 19.74], [6.47, 11.46, 18.54], [2.3, 0.19, 19.12], [5.6, 3.87, 29.57], [3.05, 3.87, 29.58], [1.18, 5.77, 28.92], [4.4, 5.78, 27.91], [6.42, 3.86, 27.28], [2.36, 3.86, 26.96], [0.44, 5.77, 25.85], [2.98, 5.77, 25.44], [4.88, 3.87, 24.99], [1.6, 3.87, 23.85], [6.27, 5.78, 23.44], [3.7, 5.78, 22.98], [5.66, 3.86, 21.96], [3.15, 3.82, 21.47], [1.18, 5.74, 21.1], [4.57, 5.78, 19.89], [6.47, 3.82, 19.59], [2.52, 4.06, 19.04], [5.6, 7.68, 29.57], [3.05, 7.68, 29.58], [1.18, 9.59, 28.92], [4.4, 9.59, 27.91], [6.42, 7.68, 27.28], [2.36, 7.68, 26.96], [0.44, 9.59, 25.85], [2.98, 9.59, 25.44], [4.88, 7.68, 24.99], [1.59, 7.69, 23.84], [6.28, 9.6, 23.39], [3.71, 9.59, 22.99], [5.67, 7.67, 21.9], [3.1, 7.69, 21.46], [1.19, 9.66, 20.97], [4.63, 9.65, 19.97], [6.48, 7.7, 19.36], [2.4, 7.23, 19.02]], "largest_force_eV_per_A": 0.058}, "run_times": ["structure search with the learned potential PET-MAD and D3 (126 atoms): 497 s on 16 vCPUs (AMD EPYC).", "r²SCAN+rVV10 relaxation of a slab in our DFT code, 7 runs (54 to 126 atoms): 72 to 1,259 s each on 16 vCPUs (AMD EPYC, Intel Xeon).", "r²SCAN+rVV10 single point of a slab in our DFT code, 3 runs (126 atoms): 174 to 185 s each on 60 vCPUs (AMD EPYC).", "r²SCAN+rVV10 single point of a slab in our DFT code, 4 runs (54 to 72 atoms): 53 to 275 s each on 16 vCPUs (AMD EPYC, Intel Xeon)."]}